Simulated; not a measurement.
{"formula": "La3Os2O10", "space_group": "C2/m", "property": "relaxed structure and formation energy", "method": {"name": "r²SCAN", "program": "dft", "known_error": "On oxides and halides in our tests, it missed measured formation enthalpies by 0.07 eV per atom and volumes by 1% on average. Its competing phases and elements may have used any of our builds. Put on one zero, their energies agreed within 0.13 meV per atom in nine of ten, but about one magnetic run in fifty ended in another state."}, "notes": ["A learned potential took the relaxation's first steps, and DFT finished it. No distortion of lower symmetry was looked for, except any that an order of spins or orbitals brings, so the crystal may be unstable against one.", "The values with spin–orbit coupling rest on a further run, with no atom moved and the spins started along c. All the others leave it out.", "The hull is built from a list of measured and predicted phases of these elements, in the same method. Most of those were relaxed by a learned potential and then loosely by DFT, which in a few left the potential's cell as it was.", "In our tests the cohesive energies of 22 transition metals missed by 0.4 eV per atom on average, and a compound carries its elements' errors in proportion.", "A label such as La1 counts that element's sites, in the structure's order.", "The formation energy is relative to double hcp La, hcp Os and O₂ molecules.", "Our list of phases has no other structure of this formula, so none was compared.", "Its gap is called direct or indirect in the zone of the magnetic cell, which is twice as large as the crystal's primitive cell and folds its bands.", "The magnetic orders were compared without spin–orbit coupling, which is strong on Os, and can change which is lowest.", "r²SCAN can choose the wrong magnetic order, or give one to a crystal that really has none."], "caution": "Some of these results are doubtful; see the notes after them.", "structure": {"cell": {"a": 7.908, "b": 7.972, "c": 6.967, "beta": 115.77}, "sites": [["La", "2a", 0, 0, 0], ["La", "4h", 0, 0.2576, 0.5], ["Os", "4i", 0.3674, 0, 0.8232], ["O", "4i", 0.0974, 0, 0.7174], ["O", "4i", 0.3255, 0, 0.5258], ["O", "4i", 0.3587, 0, 0.1033], ["O", "8j", 0.1383, 0.263, 0.2113]], "relaxed_in": "r²SCAN", "before_relaxation": {"source": "a measured one from the Crystallography Open Database", "space_group": "C2/m", "cell": {"a": 7.911, "b": 7.963, "c": 6.966, "beta": 115.76}, "sites": [["La", "2a", 0, 0, 0], ["La", "4h", 0, 0.2568, 0.5], ["Os", "4i", 0.366, 0, 0.8216], ["O", "4i", 0.0976, 0, 0.7186], ["O", "4i", 0.3214, 0, 0.5231], ["O", "4i", 0.3606, 0, 0.1059], ["O", "8j", 0.1399, 0.2626, 0.2122]]}}, "values": {"formation_energy_eV_per_atom": -2.542, "energy_above_hull_meV_per_atom": 0, "cohesive_energy_eV_per_atom": 6.3, "band_gap_eV": 0.3, "gap_is_direct": false, "least_direct_gap_eV": 0.4, "density_g_per_cm3": 8.04, "volume_Å3_per_atom": 13.18, "magnetic_order": "antiferromagnetic", "kind_of_order_is_decided_in_this_method": true, "net_moment_μB_per_formula_unit": 0.0, "formation_energy_with_spin_orbit_eV_per_atom": -2.544, "band_gap_with_spin_orbit_eV": 0.25, "dimensions_of_bonding": 3, "is_polar": false, "nearest_neighbours_Å": {"Os–O": 1.9, "La–O": 2.41}, "neighbours": {"La1": "8 O (2 at 2.41, 4 at 2.52 and 2 at 2.61 Å) [LaO₈ cube; 2 more O at 3.44 Å]", "La2": "12 O (8 at 2.43 to 2.69 and 4 at 3.15 to 3.24 Å) [distorted LaO₁₂ cuboctahedron]", "Os": "6 O at 1.90 to 2.00 Å and 1 Os at 2.44 Å [OsO₆ octahedron, angles 83 to 104°]", "O1 and O4": "1 Os at 1.90 to 1.93 Å and 3 La at 2.41 to 2.69 Å", "O2": "1 Os at 1.95 Å and 2 La at 2.43 Å", "O3": "2 Os at 1.98 and 2.00 Å (76° apart) and 3 La (1 at 2.61 and 2 at 3.15 Å)"}, "shortest_distances_of_other_pairs_Å": {"La–Os": 3.46, "La–La": 3.86}, "lowest_mixture_of_other_formulas": [{"formula": "La4Os2O11", "space_group": "P4_2/n", "share_of_atoms": 0.815, "formation_energy_eV_per_atom": -2.769, "structure_is_by_analogy": true}, {"formula": "OsO4", "space_group": "C2/c", "share_of_atoms": 0.125, "formation_energy_eV_per_atom": -1.023, "structure_is_from": "the Materials Project"}, {"formula": "La4Os6O19", "space_group": "I23", "share_of_atoms": 0.06, "formation_energy_eV_per_atom": -2.094, "structure_is_from": "the Materials Project"}], "energy_above_that_mixture_meV_per_atom": -32}, "measured": ["Measured at an unlisted temperature: a = 7.911 Å, b = 7.963 Å, c = 6.966 Å and β = 115.76° (Abraham et al., Journal of Solid State Chemistry, 1979; COD 1004047). The relaxed volume is 0.1% larger. In the measured cell, the relaxed fractional coordinates put every atom within 0.03 Å of its measured place.", "Measured: volume 13.17 Å³/atom (diffraction)."], "notes_on_the_results": {"notes": ["Through its 8 O, La1 shares edges with 8 La and 2 Os, and corners with 6 Os. Through its 12 O, La2 shares faces with 4 La and 4 Os, edges with 4 La, and corners with 4 La and 2 Os. Through its 6 O, Os shares faces with 4 La, edges with 1 La and 1 Os, and corners with 5 La.", "The relaxed crystal is itself among the listed phases, one from the Materials Project, and the Materials Project or the COD lists a sample in its space group.", "In its magnetic order, a distortion shifts atoms by up to 0.03 Å, which is averaged out in the structure that is given. Before that averaging, half of Os has 6 O at 1.88 to 2.00 Å and half has 6 O at 1.92 to 2.00 Å.", "Spin–orbit coupling changes the gap by at most a third, and on average narrows the direct gaps by under a third of the least one, so the bands are taken not to be inverted by it.", "Without a U, the gap in r²SCAN of a compound with moments on an open d shell can be several times too narrow."]}, "run_times": {"relaxation_and_ground_state": ["r²SCAN single point, 2 runs (15 atoms): 13 s (144 k-points, light settings) and 14 s (45 k-points, spin-polarised) on 4 vCPUs (AMD EPYC).", "r²SCAN single point, 24 runs (spin-polarised): from 8 s (15 atoms, 180 k-points, light settings) to 7.3 min (30 atoms, 256 k-points) on 16 vCPUs (AMD EPYC), summing to 19 min.", "r²SCAN relaxation, 7 runs (spin-polarised): from 17 s (15 atoms, 210 k-points, 7 steps) to 4.1 min (30 atoms, 252 k-points, 8 steps) on 16 vCPUs (AMD EPYC), summing to 9.2 min.", "r²SCAN single point (15 atoms, 45 k-points, spin-polarised): 19 s on 4 vCPUs (AMD EPYC).", "r²SCAN relaxation (15 atoms, 243 k-points, spin-polarised, 7 steps): 30 s on 16 vCPUs (AMD EPYC).", "r²SCAN single point with band energies, 4 runs (30 atoms, spin-polarised): from 34 s (36 k-points, bands at 16 k-points) to 4.8 min (256 k-points, bands at 187 k-points) on 16 vCPUs (AMD EPYC), summing to 12 min.", "r²SCAN+SOC single point with band energies, 2 runs (30 atoms, 36 k-points): 5.9 min (bands at 16 k-points) and 69 min (with a search for the band edges over many further k-points) on 16 vCPUs (AMD EPYC).", "Together these used 31 vCPU-hours."]}}